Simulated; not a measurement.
{"formula": "K2Ge(IO3)6", "space_group": "R-3", "property": "point defect", "of": {"defect": "O vacancy", "site": ["O", "18f", 0.0641, 0.5362, 0.1205]}, "method": {"name": "DD-RSH-CAM supercell at one k-point, with the atoms held where r²SCAN left them after a search in PBEsol, and corrected for its size", "program": "VASP 6.6.1, with our DFT code for the band gap and the permittivities, and pydefect 0.10.1 for the correction", "known_error": "Seven anion vacancies' levels were 0.2 eV from measured ones on average."}, "notes": ["In our tests on nine oxides of Zn, Cd or main-group metals, DD-RSH-CAM's gap was always wider than the measured one, by 0.7 eV on average. So this gap may be too wide, and levels may lie nearer one edge or both than is given.", "The remaining notes are on the crystal's structure and ground state.", "The gap in r²SCAN is typically 20 to 30% too narrow, by our tests."], "caution": "Some of these results are doubtful; see the notes after them.", "values": {"host_band_gap_eV": 5.83, "stable_charges": [2, 0], "further_charges_may_be_stable": true, "transition_levels": [{"charges": "+2/0", "above_valence_band_eV": 2.54, "below_conduction_band_eV": 3.28}]}, "structure": {"cell": {"a": 11.167, "c": 11.394}, "sites": [["K", "6c", 0, 0, 0.3244], ["Ge", "3a", 0, 0, 0], ["I", "18f", 0.0208, 0.4104, 0.7742], ["O", "18f", 0.0532, 0.5716, 0.3611], ["O", "18f", 0.0641, 0.5362, 0.1205], ["O", "18f", 0.0794, 0.1556, 0.1013]], "relaxed_in": "r²SCAN", "starting_structure": "a measured one from the Crystallography Open Database"}, "ground_state": {"method": "r²SCAN", "program": "our DFT code", "energy_above_hull_meV_per_atom": 0, "magnetic_order": "none"}, "notes_on_the_results": {"notes": ["Charges from +2 to 0 were calculated, in a supercell of 54 atoms whose images lie 10.0 Å apart. There, at one mean-value k-point, away from Γ, VASP relaxed seven defect structures with PBEsol, and then, with r²SCAN, the best at each charge that the defect held. A relaxation stops, often at its first step in the second functional, once it is predicted to gain under 4 meV more in the first or 8 meV in the second, and that gain is counted. One that runs out of steps may have up to 50 meV left. The size correction (after Kumagai and Oba) uses a static permittivity of 11.4 to 13.1 by axis. Of three sites it is on the one that is lowest at a charge of +2, by 0.24 and 0.43 eV in PBEsol. Its other charges were started only there, and on another site its levels may differ.", "VASP then ran DD-RSH-CAM on three of the defect's structures and on the perfect cell, with the atoms held. Those are the states that were stable in r²SCAN or might become so, and the hybrid hasn't tested any other charge. The valence-band top is the perfect cell's highest level, moved by r²SCAN's step from its k-point to the true top, and the gap of 5.8 eV is DD-RSH-CAM's by our DFT code. These values leave out spin–orbit coupling, which narrows the ground state's gap by 0.05 eV. DD-RSH-CAM's share of exact exchange falls from 100% at short range to 26% at long range, which is the inverse of the crystal's electronic permittivity, and is half way between at 0.4 Å.", "As the Fermi level rises through the gap, the defect's charge goes from +2 to 0. (+2/0) lies 2.54 eV above the valence-band top and 3.28 eV below the conduction-band bottom. It takes more than one electron at once (negative U), and there the charge +1 lies 0.25 eV higher. No negative state was found to be stable in the gap.", "Counting from the valence-band top, the study from r²SCAN's energies, in HSE06's gap of 4.5 eV, has (+2/0) at 1.75 eV. That puts (+2/0) 2.78 eV below HSE06's conduction-band bottom.", "At a charge of +2, its nearest I (at first 1.81 Å away) moves about 0.4 Å outwards. At a charge of 0, its nearest I (at first 1.81 Å away) moves by under 0.05 Å on average.", "At a charge of +2, DD-RSH-CAM leaves a force of 2.4 eV/Å, net of any in the perfect cell, on an atom, so that state might gain up to some tenths of an eV by relaxing.", "No run was made at a negative charge, since the search stops where PBEsol shows no level of the defect's own for more electrons, so such a state isn't ruled out."]}, "run_times": {"this_property": ["Our DFT code, r²SCAN DFPT permittivity and Born charges with their ground state (27 atoms, 3×3×3 k-mesh, further k-points of its own for the field's response): 32 s on 16 vCPUs (AMD EPYC).", "Our DFT code, RPA@r²SCAN dielectric matrix at one q-point with its ground state (27 atoms, 4 k-points, 1,711 empty bands, 150 eV screening cutoff): 35 s on 16 vCPUs (AMD EPYC).", "Our DFT code, DD-RSH-CAM single point (27 atoms, 3×3×3 k-mesh): 1.9 min on 16 vCPUs (Intel Xeon).", "Our DFT code, DD-RSH-CAM's screened stand-in single point with band energies (27 atoms, 3×3×3 k-mesh, bands at 2 k-points): 74 s on 16 vCPUs (AMD EPYC).", "Our DFT code, HSE06 single point with band energies (27 atoms, 3×3×3 k-mesh, bands at 2 k-points): 2.0 min on 16 vCPUs (Intel Xeon).", "Our DFT code, r²SCAN single point with band energies (27 atoms, 54 k-points, bands at 4 k-points): 11 s on 16 vCPUs (Intel Xeon).", "Our DFT code, r²SCAN DFPT Γ-point phonons, permittivity and Born charges with their ground state (27 atoms, 3×3×3 k-mesh, further k-points of its own for the field's response): 81 s on 16 vCPUs (Intel Xeon).", "pydefect, finite-size charge corrections, 10 runs: 1 to 3 s each on 4 vCPUs, summing to 21 s.", "Its runs, timed or not, include those on the perfect crystal, and the semilocal search for the defect's structures."]}}